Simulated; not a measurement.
{"formula": "HgCd2Se3", "space_group": "Cc", "property": "point defect", "of": {"defect": "Hg on Cd's site", "site": ["Cd", "4a", 0.4986, 0.083, 0.5007]}, "method": {"name": "DD-RSH-CAM supercell at one k-point, with the atoms held where r²SCAN+rVV10 left them after a search in PBEsol, and corrected for its size", "program": "VASP 6.6.1, with our DFT code for the band gap and the permittivities, and pydefect 0.10.1 for the correction", "known_error": "This sort of defect wasn't checked systematically, but donors' levels deeper than 0.1 eV were 0.4 eV from measured ones on average, and anion vacancies' 0.2 eV."}, "notes": ["Those differ slightly, which adds to the error of any difference between the runs, and can by itself fail a check.", "Charges from +2 to −2 were calculated, in a supercell of 48 atoms whose images lie 11.4 Å apart. There, at one mean-value k-point, away from Γ, VASP relaxed 15 defect structures with PBEsol, and then, with r²SCAN+rVV10, the best at each charge that the defect held. A relaxation stops, often at its first step in the second functional, once it is predicted to gain under 4 meV more in the first or 8 meV in the second, and that gain is counted. One that runs out of steps may have up to 50 meV left. The size correction (after Kumagai and Oba) uses a static permittivity of 12.6 to 13.7 by axis, from our DFT code's perturbation theory with r²SCAN. That functional gives this crystal a direct gap of only 0.48 eV, so the permittivity is a rough one, from a coarse k-mesh that avoids the points of high symmetry. Of two sites it is on the one that is lowest at a charge of 0, by 0.00 eV in PBEsol. Its other charges were started only there, and on another site its levels may differ.", "An electron that might trap itself beside it wasn't sought. Only the nearest neighbours are listed, so longer bonds may be left out.", "The remaining notes are on the crystal's structure and ground state.", "With spin–orbit coupling a gap in r²SCAN+rVV10 is usually too narrow, so it needn't be nearer the real one than the gap without."], "caution": "The crystal's structure or ground state is in some doubt; see the notes after the results.", "values": {"host_band_gap_eV": 1.27, "stable_charges": [0], "transition_levels": []}, "structure": {"cell": {"a": 7.488, "b": 12.97, "c": 7.495, "beta": 109.52}, "sites": [["Hg", "4a", 0, 0.0839, 0], ["Cd", "4a", 0.0005, 0.25, 0.5007], ["Cd", "4a", 0.4986, 0.083, 0.5007], ["Se", "4a", 0.3732, 0.4159, 0.1234], ["Se", "4a", 0.3744, 0.2486, 0.627], ["Se", "4a", 0.3773, 0.0836, 0.127]], "relaxed_in": "r²SCAN+rVV10", "starting_structure": "a calculated one from the Alexandria database"}, "ground_state": {"method": "r²SCAN+rVV10", "program": "our DFT code", "energy_above_hull_meV_per_atom": 12, "magnetic_order": "none"}, "notes_on_the_results": {"notes": ["VASP then ran DD-RSH-CAM on two of the defect's structures and on the perfect cell, with the atoms held. Those are the states that were stable in r²SCAN or might become so, and the hybrid hasn't tested any other charge. The valence-band top is the perfect cell's highest level, moved by r²SCAN's step from its k-point to the true top, and the gap of 1.3 eV is DD-RSH-CAM's by our DFT code. These values leave out spin–orbit coupling, which narrows the ground state's gap by 0.10 eV. DD-RSH-CAM's share of exact exchange falls from 100% at short range to 12% at long range, which is the inverse of the crystal's electronic permittivity, and is half way between at 0.4 Å.", "The defect is neutral at every Fermi level, with no level found in the gap. No positive state was found to be stable in the gap (though the crossing (+2/0) lies only 0.10 eV inside the valence band). No negative state was found to be stable in the gap.", "Counting from the valence-band top, the study from r²SCAN+rVV10's energies, in HSE06's gap of 0.9 eV, has no level in the gap.", "At a charge of 0, it has 4 Se at 2.65 to 2.67 Å, where Cd had 4 Se at 2.64 Å.", "The remaining notes are on the crystal's structure and ground state.", "In r²SCAN+rVV10, a gap as narrow as this crystal's is often half the real one, or less."]}, "run_times": {"this_property": ["Our DFT code, r²SCAN DFPT permittivity and Born charges with their ground state (12 atoms, 5×5×5 k-mesh, further k-points of its own for the field's response): 3.6 min on 16 vCPUs (AMD EPYC).", "Our DFT code, RPA@r²SCAN dielectric matrix at one q-point with its ground state (12 atoms, 3 k-points, 1,431 empty bands, 150 eV screening cutoff): 66 s on 16 vCPUs (AMD EPYC).", "Our DFT code, DD-RSH-CAM single point (12 atoms, 60 k-points): 4.1 min on 32 vCPUs (AMD EPYC).", "Our DFT code, r²SCAN single point, 2 runs (12 atoms): 16 s (3×3×3 k-mesh) and 46 s (5×5×5 k-mesh) on 4 vCPUs (AMD EPYC).", "Our DFT code, r²SCAN single point with band energies (12 atoms, 84 k-points, bands at 136 k-points): 34 s on 16 vCPUs (AMD EPYC).", "Our DFT code, r²SCAN single point with band energies, 2 runs (12 atoms): 28 s (63 k-points, bands at 4 k-points) and 34 s (84 k-points, bands at 5 k-points) on 4 vCPUs (AMD EPYC).", "Our DFT code, HSE06 single point (12 atoms, 60 k-points): 2.1 min on 32 vCPUs (AMD EPYC).", "Our DFT code, r²SCAN DFPT permittivity and Born charges with their ground state (12 atoms, 3×3×3 k-mesh): 4.6 min on 16 vCPUs (AMD EPYC).", "Our DFT code, r²SCAN DFPT Γ-point phonons with their ground state (12 atoms, 3×3×3 k-mesh): 34 min on 16 vCPUs (AMD EPYC).", "pydefect, finite-size charge corrections, 14 runs: 1 to 2 s each on 4 vCPUs, summing to 27 s.", "Its runs, timed or not, include those on the perfect crystal, and the semilocal search for the defect's structures."]}}